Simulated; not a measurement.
{"formula": "BaAg6In4", "space_group": "P-6", "property": "relaxed structure and formation energy", "method": {"name": "r²SCAN", "program": "dft", "known_error": "On alloys and other crystals with few anions or none in our tests, it missed measured formation enthalpies by 0.05 eV per atom and volumes by 1.5% on average. Its competing phases and elements may have used any of our builds. Put on one zero, their energies agreed within 0.13 meV per atom in nine of ten, but about one magnetic run in fifty ended in another state."}, "notes": ["A learned potential took the relaxation's first steps, and DFT finished it. No distortion of lower symmetry was looked for, except any that an order of spins or orbitals brings, so the crystal may be unstable against one.", "The hull is built from a list of measured and predicted phases of these elements, in the same method. Most of those were relaxed by a learned potential and then loosely by DFT, which in a few left the potential's cell as it was.", "In our tests the cohesive energies of 22 transition metals missed by 0.4 eV per atom on average, and a compound carries its elements' errors in proportion.", "The states at the Fermi level are averaged over about 0.1 eV.", "A label such as Ag1 counts that element's sites, in the structure's order.", "The formation energy is relative to bcc Ba, fcc Ag and tetragonal In.", "Our list of phases has no other structure of this formula, so none was compared."], "structure": {"cell": {"a": 7.812, "c": 4.727}, "sites": [["Ba", "1a", 0, 0, 0], ["Ag", "3j", 0.4972, 0.0937, 0], ["Ag", "3k", 0.1417, 0.4242, 0.5], ["In", "1c", "1/3", "2/3", 0], ["In", "3k", 0.4006, 0.2674, 0.5]], "relaxed_in": "r²SCAN", "before_relaxation": {"source": "a calculated one from the Alexandria database", "space_group": "P-6", "cell": {"a": 7.894, "c": 4.775}, "sites": [["Ba", "1a", 0, 0, 0], ["Ag", "3j", 0.498, 0.0939, 0], ["Ag", "3k", 0.141, 0.4234, 0.5], ["In", "1c", "1/3", "2/3", 0], ["In", "3k", 0.3985, 0.2672, 0.5]]}}, "values": {"formation_energy_eV_per_atom": -0.191, "energy_above_hull_meV_per_atom": 45, "cohesive_energy_eV_per_atom": 2.81, "band_gap_eV": 0.0, "states_at_fermi_level_per_eV_per_atom": 0.46, "unenhanced_sommerfeld_coefficient_mJ_per_K2_per_mol_of_atoms": 1.08, "density_g_per_cm3": 8.27, "volume_Å3_per_atom": 22.71, "magnetic_order": "none", "dimensions_of_bonding": 3, "is_polar": false, "nearest_neighbours_Å": {"Ag–In": 2.84, "Ag–Ag": 2.89, "Ba–Ag": 3.57}, "neighbours": {"Ba": "9 Ag (3 at 3.57 and 6 at 3.76 Å) and 6 In at 3.63 Å", "Ag1": "4 Ag (2 at 2.89 and 2 at 2.95 Å), 5 In (3 at 2.91 and 2 at 3.00 Å) and 1 Ba at 3.57 Å", "Ag2": "5 In at 2.84 to 3.07 Å, 4 Ag (2 at 2.95 and 2 at 3.00 Å) and 2 Ba at 3.76 Å", "In1": "9 Ag (3 at 2.91 and 6 at 2.93 Å)", "In2": "7 Ag at 2.84 to 3.07 Å, 2 In at 3.25 Å and 2 Ba at 3.63 Å"}, "lowest_mixture_of_other_formulas": [{"formula": "Ag7In", "space_group": "Fm-3m", "share_of_atoms": 0.545, "formation_energy_eV_per_atom": -0.032, "structure_is_from": "Alexandria"}, {"formula": "BaAgIn3", "space_group": "I4mm", "share_of_atoms": 0.341, "formation_energy_eV_per_atom": -0.47, "structure_is_from": "OQMD"}, {"formula": "BaIn4", "space_group": "I4/mmm", "share_of_atoms": 0.114, "formation_energy_eV_per_atom": -0.513, "structure_is_from": "the Materials Project"}], "energy_above_that_mixture_meV_per_atom": 45}, "notes_on_the_results": {"notes": ["The relaxed crystal is itself among the listed phases, one from Alexandria.", "No lower state came from starting with parallel spins."]}, "run_times": {"relaxation_and_ground_state": ["The learned potential PET-MAD, first guess at the structure, which DFT may not use (11 atoms): 12 s on 4 vCPUs (AMD EPYC).", "r²SCAN single point, 4 runs (11 atoms): from 15 s (45 k-points, spin-polarised) to 31 s (200 k-points, spin-polarised, light settings) on 4 vCPUs (AMD EPYC), summing to 86 s.", "r²SCAN single point (11 atoms, 539 k-points): 13 s on 16 vCPUs (AMD EPYC).", "r²SCAN relaxation, 2 runs (11 atoms, 4 steps): 9 s (200 k-points) and 30 s (539 k-points) on 16 vCPUs.", "r²SCAN single point with band energies (11 atoms, 225 k-points, bands at 128 k-points): 30 s on 16 vCPUs (AMD EPYC).", "Together these used 28 vCPU-minutes."]}}